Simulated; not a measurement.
{"formula": "NaHF2", "space_group": "Pnnm", "property": "refractive index and optical absorption", "method": {"name": "r²SCAN by independent particles, moved to HSE06's gap, without excitons, local fields, phonons or spin–orbit coupling", "program": "dft", "known_error": "In our tests on 54 crystals with direct gaps over 1.2 eV, it missed the refractive index measured below the gap by 3% on average, while Abbe numbers were about a quarter too high, and absorption near the edge was often only half the measured."}, "notes": ["The onsets rest on HSE06's gap, which is too narrow in such halides, and leave out excitons, which lower a real edge and so take back part of that error. In our tests on five, that gap lay from 1.5 eV under the measured edge of absorption to 0.3 above it.", "The remaining notes are on the crystal's structure and ground state.", "The gap of a halide in r²SCAN is typically 25 to 35% too narrow, by our tests."], "structure": {"cell": {"a": 4.689, "b": 5.495, "c": 3.378}, "sites": [["Na", "2a", 0, 0, 0], ["H", "2c", 0, 0.5, 0], ["F", "4g", 0.1989, 0.3819, 0]], "relaxed_in": "r²SCAN", "starting_structure": "a calculated one from the Materials Cloud three-dimensional crystals database, as copied in the data set Massive Atomic Diversity"}, "values": {"refractive_index_at_long_wavelengths": 1.31, "electronic_permittivity": 1.71, "refractive_index_at_589_nm": 1.31, "refractive_index_at_589_nm_by_polarisation": {"along a": 1.34, "along b": 1.31, "along c": 1.29}, "birefringence_at_long_wavelengths": 0.05, "birefringence_at_589_nm": 0.05, "abbe_number": 120, "onset_of_direct_absorption_at_1_per_μm_eV": 9.52, "onset_above_band_gap_eV": 0.02, "onset_of_direct_absorption_at_10_per_μm_eV": 9.96, "direct_absorption_at_589_nm_per_μm": 0, "efficiency_of_an_ideal_solar_cell_0.5_μm_thick_by_direct_absorption_percent": 0.0}, "measured": ["Measured on NaHF2 (R-3m): refractive index 1.26 (at 589 nm, middle principal value).", "Measured on NaHF2 (R-3m): refractive index 1.331 (at 589 nm, greatest principal value).", "Measured on NaHF2 (R-3m): refractive index 1.33 (single crystal, at 589 nm, along c)."], "ground_state": {"method": "r²SCAN", "program": "dft", "energy_above_hull_meV_per_atom": 0, "magnetic_order": "none"}, "notes_on_the_results": {"notes": ["Every transition is moved up by 1.35 eV, which makes the least direct gap 9.49 eV, as in HSE06. That is also its band gap.", "The transition across r²SCAN's least direct gap, at Γ, is allowed: its Kane energy 2|p|²/m is 2.43 eV, as a mean over polarisations (7.3 along a, 0.01 along b and 0.00 along c). That is summed over the 3 transitions within about 0.03 eV of the lowest. Another strong transition lies only 0.03 eV higher, and isn't counted.", "Some polarisation reaches 1 per μm at 9.49 eV, and at 9.75 eV all of them do, a spread of 0.26 eV. By axis, it is first reached at 9.49 eV along a, 9.53 eV along b and 9.75 eV along c."]}, "run_times": {"this_property": ["HSE06 single point with band energies (8 atoms, 64 k-points, bands at 1 k-point): 9 s on 16 vCPUs (AMD EPYC).", "r²SCAN single point with independent-particle optics, 2 runs (8 atoms, 200 k-points): 6 s (1 k-point for the optics, 18 empty bands) and 89 s (26 empty bands) on 4 vCPUs (AMD EPYC).", "Together these used 8.7 vCPU-minutes."]}}